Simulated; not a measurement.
{"formula": "BaSnS2", "space_group": "Pm", "property": "lattice thermal conductivity", "of": {"temperature_K": 600}, "method": {"name": "the phonons' Boltzmann equation with three-phonon, four-phonon and isotope scattering, and wave-like tunnelling between branches, on forces from r²SCAN+rVV10", "program": "The DFT code, phono3py 4.13 and FourPhonon 1.3, with our own scripts for the force constants", "known_error": "In our tests near 300 K, some in PBEsol, crystals that were too anharmonic for this method or had imaginary modes came out at 0.3 to 4 times the measured value."}, "notes": ["The crystal is taken as perfectly ordered, and any mixing of its elements on one kind of site, as in a solid solution, would usually lower the conductivity, and greatly if their masses differ widely.", "An element's sites are numbered in the order in which the structure lists them.", "Wavevectors q are in the reciprocal axes of the conventional cell.", "The values leave out spin–orbit coupling."], "caution": "Some of these results are doubtful; see the notes after them.", "values": {"conductivity_W_per_m_K": null}, "structure": {"cell": {"a": 4.353, "b": 4.347, "c": 6.107, "beta": 105.54}, "sites": [["Ba", "1a", 0, 0, 0], ["Sn", "1b", 0.3706, 0.5, 0.4716], ["S", "1a", 0.7244, 0, 0.4508], ["S", "1b", 0.4631, 0.5, 0.8879]], "relaxed_in": "r²SCAN+rVV10", "starting_structure": "a calculated one from the Alexandria database"}, "ground_state": {"method": "r²SCAN+rVV10", "program": "dft", "energy_above_hull_meV_per_atom": 8, "magnetic_order": "none"}, "notes_on_the_results": {"notes": ["The conductivity isn't settled, since in displacements as large as thermal motion's at 600 K the cubic forces are 30.9% of the harmonic ones, and we trust force constants of the lattice at rest only up to 30%. Its phonons' widths are on average 5.9% of their frequencies. The fitted force constants give no imaginary phonon.", "The solution itself came to 1.35 W/(m K), as a mean over directions. That and the figures below may be far off, and count as no values. In our tests, crystals that were too anharmonic mostly came out at 0.4 to 0.9 times their measured conductivities, but CuI at 4 times. The force constants were fitted to the forces in 250 randomly displaced supercells, with Born charges found by perturbation theory with r²SCAN.", "By direction, the solution came to 1.17 W/(m K) along a, 1.53 along b and 1.37 along c, and its principal values are 1.15, 1.37 and 1.53. The lowest lies 4° from the normal to b and c.", "The heat capacity is 1.47 MJ/(m³ K). In displacements as large as classical thermal motion's, the cubic forces are 31% of the harmonic ones. The strongest bonds set that figure, which says little of a loosely held atom. Over all the modes, most of which carry little heat, the phonons' widths are on average 5.9% of their frequencies. Four-phonon collisions make 16% of the scattering of those that carry the heat.", "Half of the heat is carried by phonons below 48 cm⁻¹, and nine tenths below 114, in a spectrum that reaches 339 and whose widest gap runs from 261 to 294. Half is carried by free paths of over 7.7 nm, in modes that hold 2.4% of the heat capacity. Half is carried by phonons that are faster than 2.0 km/s, and half by those that live longer than 4.1 ps. These medians follow whichever modes still carry the heat, so more scattering can raise them.", "By frequency, in steps of 20 cm⁻¹ from zero, the shares of the heat are 17, 24, 21, 17, 9, 3, 1, 0, 1 and 2%, with 5% above 200. By branch, counted from the lowest at each wavevector, the first 6 carry 24, 21, 29, 7, 6 and 3%, and the other 6 together 8%.", "These are the 8 modes with the largest shares of the heat on this mesh of 3,757 wavevectors, each with its number of equivalent wavevectors, its frequency, speed and lifetime, and their joint share: branch 3 at q = (0, 0, 1/13), ×2, 18 cm⁻¹, 4.1 km/s, 36 ps, 1.7%; branch 3 at q = (1/17, 0, 0), ×2, 16 cm⁻¹, 3.5 km/s, 44 ps, 1.6%; branch 3 at q = (0, 1/17, 1/13), ×4, 26 cm⁻¹, 4.0 km/s, 18 ps, 1.5%; branch 3 at q = (0, 1/17, 0), ×2, 18 cm⁻¹, 3.6 km/s, 34 ps, 1.4%; branch 1 at q = (0, 1/17, 0), ×2, 11 cm⁻¹, 2.9 km/s, 46 ps, 1.2%; branch 1 at q = (1/17, 0, −1/13), ×2, 11 cm⁻¹, 2.6 km/s, 57 ps, 1.1%; branch 3 at q = (1/17, 0, −1/13), ×2, 21 cm⁻¹, 3.8 km/s, 25 ps, 1.1%; branch 2 at q = (1/17, 1/17, 0), ×4, 15 cm⁻¹, 2.4 km/s, 29 ps, 0.9%. The modes nearest Γ also stand for the longer waves that the mesh misses, so their shares, and those of the lowest frequencies, depend on the mesh. The four-phonon rates are sampled at random, so the lifetime and share of a mode that is scattered mostly that way can be far off.", "It would be 20% higher without four-phonon scattering, 1% higher with one isotope of each element, and 2% lower by relaxation times, which treat every collision as resisting the flow. Tunnelling between modes gives 9% of it, or 0.12 W/(m K), which is left out of the shares of the heat above. Our own correction for the longest sound waves, which phono3py's mesh samples poorly, gives 7% of the conductivity. In grains of 100 nm, whose walls scatter every phonon, it is 1.14 W/(m K), or 84% as much. That includes 0.12 W/(m K) of tunnelling, which was calculated again with the walls' scattering added to the modes' widths. Of the heat in those grains, tunnelling aside, half is carried below 55 cm⁻¹ and nine tenths below 125, and the lowest three branches carry 71%. With tunnelling, the conductivity within such a grain is 1.01 W/(m K) along a, 1.31 along b and 1.12 along c. Tunnelling isn't calculated again for the mean values without four-phonon scattering and with one isotope of each element, but is held at 0.12 W/(m K).", "By the fitted force constants, the lowest optical mode at Γ is 67 cm⁻¹, moving the atoms mostly along a, with 46% of its kinetic energy on Sn, 41% on Ba and 13% on S; and the lowest mode of the waves that double the cell, at q = (0, 0, 1/2), is 43 cm⁻¹, moving the atoms mostly along a, with 48% of its kinetic energy on Ba, 34% on Sn and 18% on S (11% on S2). A mode can be low because its atoms are heavy, so these shares needn't show which atom is held most loosely.", "At 600 K its phonons are strongly damped. Heat then also shifts their frequencies, which is left out, and can change the value by a third or more.", "A separate calculation of its harmonic spectrum, by frozen waves, found no imaginary mode at its own wavevectors.", "The remaining notes are on the crystal's structure and ground state.", "The crystal lies 8 meV per atom above another structure of this formula, a measured one (COD 2106986) in space group P2_1/c.", "At its size, the gap in r²SCAN+rVV10 is typically 20 to 40% too narrow, by our tests, and can be under half the real one."]}, "run_times": {"this_property": ["Drawing of randomly displaced supercells: 1 s on 4 vCPUs (AMD EPYC).", "r²SCAN+rVV10 single point, 122 runs: from 4 s (32 atoms, 2×2×2 k-mesh) to 16 s (32 atoms, 12 k-points) on 16 vCPUs (AMD EPYC), summing to 16 min.", "r²SCAN+rVV10 single point, 132 runs: from 9 s (16 atoms, 12 k-points) to 18 s (28 atoms, 8 k-points) on 4 vCPUs (AMD EPYC), summing to 28 min.", "r²SCAN DFPT permittivity and Born charges with their ground state (4 atoms, 200 k-points, 770-point k-mesh for the density and further k-points of its own for the field's response): 47 s on 16 vCPUs (AMD EPYC).", "phono3py and FourPhonon, phonon Boltzmann transport with three-phonon scattering and randomly sampled four-phonon processes, after a fit of force constants to given forces (4 atoms, 3,757 three-phonon q-points): 6.6 min on 16 vCPUs (AMD EPYC).", "Together these used 8.0 vCPU-hours."]}}